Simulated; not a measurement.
{"formula": "BaZnSn", "space_group": "P6_3/mmc", "property": "plasma frequency and Fermi velocity", "method": {"name": "r²SCAN", "program": "The DFT code and BoltzTraP2 26.3.1", "known_error": "In our tests on 28 metals, its plasma frequencies missed the measured ones by 13% in the median and were mostly too high, most of all in the magnets Fe and FeSn, at 1.7 and 2.6 times the measured."}, "notes": ["BoltzTraP2 interpolated the bands from 560 irreducible k-points. The sums over the Fermi surface are at 300 K, without spin–orbit coupling. The plasma frequency is Drude's, unscreened. All electrons are taken to have one mean free path λ, which isn't calculated. Correlations that make electrons heavier are left out."], "structure": {"cell": {"a": 4.692, "c": 9.976}, "sites": [["Ba", "2a", 0, 0, 0], ["Zn", "2c", "1/3", "2/3", 0.25], ["Sn", "2d", "1/3", "2/3", 0.75]], "relaxed_in": "r²SCAN", "starting_structure": "a measured one from the Crystallography Open Database"}, "values": {"plasma_frequency_eV": 1.56, "rms_fermi_velocity_1e5_m_per_s": 4.32, "resistivity_times_mean_free_path_1e-16_ohm_m2": 98.4, "lowest_plasma_frequency_eV": 0.88, "highest_plasma_frequency_eV": 1.81, "resistivity_times_mean_free_path_along_best_axis_1e-16_ohm_m2": 78.5, "resistivity_times_mean_free_path_along_worst_axis_1e-16_ohm_m2": 200}, "ground_state": {"method": "r²SCAN", "program": "dft", "energy_above_hull_meV_per_atom": 0, "magnetic_order": "none"}, "notes_on_the_results": {"notes": ["The plasma frequency is 1.81 eV in the ab plane and 0.88 along c, with a root mean square of 1.56.", "The resistivity times λ is 78.5 × 10⁻¹⁶ Ω m² in the ab plane and 200 along c, with a harmonic mean of 98.4."]}, "run_times": {"this_property": ["r²SCAN single point with band energies, 2 runs (6 atoms, 324 k-points): 14 s (bands at 42 k-points) and 20 s (bands at 96 k-points) on 4 vCPUs (Intel Xeon).", "r²SCAN single point with band energies, 5 runs (6 atoms, 324 k-points): from 7 s (bands at 320 k-points) to 17 s (bands at 560 k-points) on 16 vCPUs, summing to 56 s.", "BoltzTraP2, band interpolation and Boltzmann transport, 4 runs (6 atoms, 6 bands): from 4 s (42 irreducible k-points) to 10 s (560 irreducible k-points) on 4 vCPUs (AMD EPYC), summing to 23 s.", "Together these used 19 vCPU-minutes."]}}